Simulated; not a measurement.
{"formula": "Al(SH)Se", "space_group": "Cm", "property": "effective masses", "method": {"name": "r²SCAN+rVV10 without spin–orbit coupling or phonons, as the bare bands' conductivity masses, averaged over each edge's carriers at 300 K", "program": "The DFT code and BoltzTraP2 26.3.1", "known_error": "In our tests against HSE06 with spin–orbit coupling, r²SCAN's mean masses were 8% off for the electrons of 12 semiconductors and 13% off for the holes of nine, which were mostly too light."}, "notes": ["The layers lie in the ab plane.", "A carrier's mass is the harmonic mean over directions.", "The distance to the next band is the least at one k-point, among the states within 0.1 eV of the edge.", "Coordinates of k are in the reciprocal axes of the conventional cell.", "The remaining notes are on the crystal's structure and ground state.", "The gap in r²SCAN+rVV10 is typically 20 to 30% too narrow, by our tests."], "structure": {"cell": {"a": 6.553, "b": 3.809, "c": 6.486, "beta": 92.42}, "sites": [["Al", "2a", 0, 0, 0], ["H", "2a", 0.188, 0, 0.3685], ["Se", "2a", 0.6607, 0, 0.8341], ["S", "2a", 0.9827, 0, 0.3363]], "relaxed_in": "r²SCAN+rVV10", "starting_structure": "a calculated one from the Alexandria database"}, "values": {"electron_mass_mₑ": 0.43, "electron_masses_by_direction_mₑ": {"along b": 0.18, "at 7° from a": 1.0, "at 7° from the normal to the ab plane": 2.6}, "electron_mass_within_layers_mₑ": 0.3, "electron_density_of_states_mass_mₑ": 1.1, "effective_density_of_conduction_states_at_300_K_per_cm3": 2.9e+19, "conduction_bottom_at": "near k = (0.96, 0, 0.33)", "distance_to_the_next_conduction_band_eV": 1.24, "hole_mass_mₑ": 1.1, "hole_masses_by_direction_mₑ": {"along b": 0.45, "along a": 2.6, "normal to the ab plane": 28}, "hole_mass_within_layers_mₑ": 0.77, "hole_density_of_states_mass_mₑ": 2.5, "effective_density_of_valence_states_at_300_K_per_cm3": 9.9e+19, "valence_top_at": "Γ", "distance_to_the_next_valence_band_eV": 1.08}, "ground_state": {"method": "r²SCAN+rVV10", "program": "dft", "energy_above_hull_meV_per_atom": 31, "magnetic_order": "none"}, "run_times": {"this_property": ["r²SCAN+rVV10 single point with band energies, 6 runs (4 atoms, 108 k-points): from 6 s (bands at 1 k-point) to 16 s (bands at 289 k-points) on 4 vCPUs (Intel Xeon), summing to 71 s.", "BoltzTraP2, band interpolation and Boltzmann transport (4 atoms, 2 bands, 673 irreducible k-points): 15 s on 4 vCPUs (AMD EPYC).", "Together these used 5.7 vCPU-minutes."]}}